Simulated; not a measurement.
{"what": "Modifying a surface, as before an etch: added S, on bare Rh(111)", "coverage": "12 S atoms in the cell, which is 16.1 per nm², or 1 for each (1×1) cell of the unreconstructed face", "series": "The coverage changes, through 1, 3, 4, 6, 9 and 12 in the cell.", "method": "Plane-wave PAW DFT in our DFT code, with a smooth cutoff centred on 570 eV, a shifted 4×4 mesh, a dipole correction, and Gaussian smearing of 0.2 eV, extrapolated to zero. Slabs and gases were relaxed in r²SCAN+rVV10. RPBE and rev-vdW-DF2 are single points on the r²SCAN+rVV10 structures and lattice, and of those only rev-vdW-DF2 has dispersion. The cell keeps the untreated lattice, so a modified layer can be strained. Energies have no zero-point, thermal or spin–orbit terms, and none is a barrier. Each slab's energy had a search for lower electronic states, spin-polarised ones included. Each gas is the lowest of a few shapes, in each functional's own lowest spin, which needn't be the measured ground state.", "starting_surface": "Rh₆₀, over 74.6 Å². The slab was cut from the bulk crystal, with 5 atomic layers. The lowest 2 are held at the bulk's places.", "search": "Basin hopping with short anneals, on the learned potentials PET-MAD-XS and PET-MAD-S (1.6), which have no spin, tried 23,035 structures, with the added atoms on the surface, in its bonds and beneath it. From the lowest, 400 more were tried on another learned potential. The lowest structures on like materials, at a lower coverage (repeated at other sites) and with other added elements were also tried here, first on a learned potential. The surface's own atoms could move, but none was added or lost. A structure didn't count if a molecule had come off, if two like added atoms had bonded, if one lay among the held atoms, or if it stood over 6 Å above the starting top. DFT calculated 17 of them and relaxed 8, with PET-MAD-S choosing the optimiser's steps. 3 others went uncalculated, for want of time. The lowest in this cell needn't be the real surface's form, nor one that it can reach.", "known_errors": "This kind's check against measurements passed for structures, and missed for energies and levels. In r²SCAN+rVV10, 25 bond lengths of adatoms on metals, Si and Ge were off by a mean 1.3% (0.03 Å), and the commonest site was right in all 30 layers, though for I on Ni(100) the lowest structure was a rebuilt one, and not the measured overlayer. It overbound H, O, Cl and I on metals by a mean 12% of the bond to the free atom (0.41 eV in 14 cases, against a mark of 8%), and by 28% in the four with a halogen. On those 14, rev-vdW-DF2 erred by 12% and RPBE by 5%. They take the lowest calculated coverage, which can be below the measured one. In r²SCAN+rVV10, eight changes of a work function, ionisation energy or electron affinity were off by a mean 38% (0.51 eV, against a mark of 25%), and 11 of 12 measured signs were right. The largest error was 87% (2.6 eV), for O on diamond, where the search found a rebuilt layer that the real surface needn't have. Against nine measured enthalpies of reactions among main-group gases, the bare electronic energies were off by a mean 2% (0.16 eV) in r²SCAN+rVV10, 8% in RPBE, 5% in rev-vdW-DF2 and 2% in HSE06. Against four of tungsten's fluorides, which also lack spin–orbit coupling, r²SCAN+rVV10 overbound by a mean 7% (0.9 eV). Removal energies haven't been checked against measurements, and aren't etch rates. They can jump by several eV between coverages, with how well the hole heals. Of about 1,600 whose remaining atoms another calculation also reached, a fifth were over 10% lower with the rest in its lowest known form. RPBE's removal energies can be far below the others'. In one test each on Si, TiN and HfO₂, relaxing the slabs in RPBE at its own volume raised them by 1, 5 and 19% (up to 0.65 eV), which closed under a fifth of that difference. A second search, twice as hard and from another seed, ended over 0.05 eV a cell above or below the first in 3 of 78 plain overlayers, and in 33 of 76 rebuilt layers. Those 33 differed by a median 3% of the mean reaction energy (0.04 eV), and four by over 10%. On the same structures and one k-point, VASP differed from our DFT code by a mean 0.7% in both 173 reaction energies (0.01 eV) and 100 removal energies (0.03 eV). Lower structures can still have been missed. A rebuilt layer's shift of levels depends on the structure that its search ended in, which all the methods share. In 76 such layers a second search moved it by a mean 22% (0.24 eV) in r²SCAN+rVV10, and by up to 2 eV, with a change of sign. It moved 78 plain overlayers' shifts by a mean 4%, and seven of those by 0.05 to 0.5 eV.", "doubts": ["Some of these results are doubtful; see the notes after them."], "lowest_structure_in_r²SCAN+rVV10": "Back bonds broken in the cell: 38. Added atoms that lie beneath a neighbour: 5. Atoms other than H, N, O, S and halogens that lie over 1.2 Å from the starting places that they best match: 8 Rh (up to 3.7 Å; 6 lifted by over 1.5 Å, and at most 2.6). With so many moved, another matching of the atoms could give far fewer broken and new bonds. New bonds among the surface's own atoms: 5 Rh–Rh.", "reaction_energies_eV (negative is downhill)": [{"reaction": "1/2 S₂(g) → S(surface)", "mean_from_the_starting_surface": {"r²SCAN+rVV10": -2.11, "RPBE": -1.44, "rev-vdW-DF2": -1.97}, "methods_on_its_sign": "they agree", "mean_from_9_to_12_in_the_cell": {"r²SCAN+rVV10": -1.68, "RPBE": -1.17, "rev-vdW-DF2": -1.58}}, {"reaction": "S(g) → S(surface)", "mean_from_the_starting_surface": {"r²SCAN+rVV10": -4.53, "RPBE": -3.78, "rev-vdW-DF2": -4.43}, "methods_on_its_sign": "they agree"}, {"reaction": "H₂S(g) → S(surface) + H₂(g)", "mean_from_the_starting_surface": {"r²SCAN+rVV10": -1.29, "RPBE": -0.67, "rev-vdW-DF2": -1.2}, "methods_on_its_sign": "they agree"}], "taking_off_an_atom": {"about": "The energy to take one atom of the surface into the gas, alone or with ligands from within 5 Å. PET-MAD-S ranked up to 12 unlike atoms that have enough within that reach, mostly with only their own and the nearest others, and DFT relaxed what the easiest of those left behind. That had no further search, so each value is an upper bound on its reaction's energy in this cell. A lone atom was taken from a modified site. Bonds and moves are net changes, since a like atom can drop into the hole. Only these products were tried.", "from_this_surface": [{"leaves_as": "Rh(g)", "its_unpaired_electrons_in_r²SCAN+rVV10": 3, "energy_eV": {"r²SCAN+rVV10": 6.35, "RPBE": 5.35, "rev-vdW-DF2": 6.59}, "methods_on_the_sign": "they agree", "bonds_cut": {"Rh–S": 3, "Rh–Rh": 5}, "net_bonds_gained_by_the_rest": {"Rh–S": 1}, "atoms_tried": 11, "largest_move_of_the_rest_Å": 0.56, "doubts": ["Some of these results are doubtful; see the notes after them."], "notes_on_the_results": {"doubts": ["It's magnetic in r²SCAN+rVV10 (5.5 μB over all atoms) but hardly or not at all in RPBE, so that may be r²SCAN's known excess of magnetism."]}}], "from_the_starting_surface": [{"leaves_as": "Rh(g)", "its_unpaired_electrons_in_r²SCAN+rVV10": 3, "energy_eV": {"r²SCAN+rVV10": 7.18, "RPBE": 6.11, "rev-vdW-DF2": 7.41}, "methods_on_the_sign": "they agree", "bonds_cut": {"Rh–Rh": 9}, "atoms_tried": 1, "largest_move_of_the_rest_Å": 0.04, "doubts": ["Some of these results are doubtful; see the notes after them."], "notes_on_the_results": {"doubts": ["It's magnetic in r²SCAN+rVV10 (10.7 μB over all atoms) but hardly or not at all in RPBE, so that may be r²SCAN's known excess of magnetism.", "In r²SCAN+rVV10 the program warned of: unconfirmed state.", "In RPBE the program warned of: unconfirmed state.", "In rev-vdW-DF2 the program warned of: unconfirmed state."]}}]}, "the_modified_layer": {"about": "All in r²SCAN+rVV10, as means over each group. For the surface's own atoms, two numbers are the values before and after the modification. Bonds are judged by distance. A back bond joins two of the starting surface's atoms, other than H and terminal groups, and counts as broken once it's 25% longer or another atom has gone into it. ICOHP (more negative for a stronger covalent bond, and not a bond energy) and the bond order ICOBI come from our DFT code's own, still provisional projection, and compare only between bonds of the same elements. Bader's charges are left out where their basins are in doubt. Löwdin's depend on the projection, and show only trends.", "added_atoms": [{"atoms": "4 S, bonded to 4 Rh", "height_over_those_Å": 0.68, "Bader_charge_e": -0.37, "Löwdin_charge_e": -0.15, "S–Rh": {"length_Å": 2.34, "range_Å": [2.23, 2.48], "ICOHP_eV": -2.77, "ICOBI": 0.43}}, {"atoms": "3 S, bonded to 5 Rh, with at least one of those over 0.6 Å above it", "height_over_those_Å": 0.0, "Bader_charge_e": -0.33, "Löwdin_charge_e": 0.03, "S–Rh": {"length_Å": 2.316, "range_Å": [2.21, 2.49], "ICOHP_eV": -2.63, "ICOBI": 0.37}}, {"atoms": "3 S, bonded to 3 Rh", "height_over_those_Å": 1.34, "Bader_charge_e": -0.26, "Löwdin_charge_e": -0.09, "S–Rh": {"length_Å": 2.254, "range_Å": [2.22, 2.29], "ICOHP_eV": -3.4, "ICOBI": 0.58}}, {"atoms": "2 S, bonded to 4 Rh, with at least one of those over 0.6 Å above it", "height_over_those_Å": 0.65, "Bader_charge_e": -0.35, "Löwdin_charge_e": -0.07, "S–Rh": {"length_Å": 2.293, "range_Å": [2.21, 2.42], "ICOHP_eV": -2.86, "ICOBI": 0.42}}], "lowest_and_highest_added_atom_over_the_starting_top_Å": [-0.49, 3.89], "mean_distance_to_the_nearest_like_added_atom_Å": {"S": 3.15}, "the_surface's_atoms": [{"atoms": "9 Rh, bonded to 1 S of the added atoms", "rise_Å": 0.02, "Bader_charge_e": [0.05, 0.06], "change_of_Löwdin_charge_e": -0.01, "size_of_the_Hirshfeld_moment_μB": [0.08, 0.04], "back_bonds_an_atom": {"before": 12.0, "kept": 10.0, "broken": 2.0, "new": {"Rh": 0.1}}, "kept_back_bonds": {"to": "Rh", "length_Å": [2.675, 2.713], "ICOHP_eV": [-1.19, -1.11], "ICOBI": [0.207, 0.199]}}, {"atoms": "2 Rh, bonded to 2 S of the added atoms", "rise_Å": 0.3, "Bader_charge_e": [-0.05, 0.14], "change_of_Löwdin_charge_e": 0.1, "size_of_the_Hirshfeld_moment_μB": [0.26, 0], "back_bonds_an_atom": {"before": 9.0, "kept": 7.0, "broken": 2.0, "new": {"Rh": 0.5}}, "kept_back_bonds": {"to": "Rh", "length_Å": [2.668, 2.811], "ICOHP_eV": [-1.27, -0.93], "ICOBI": [0.254, 0.197]}}, {"atoms": "3 Rh, bonded to 3 S of the added atoms", "rise_Å": 0.25, "Bader_charge_e": [-0.05, 0.2], "change_of_Löwdin_charge_e": 0.11, "size_of_the_Hirshfeld_moment_μB": [0.26, 0], "back_bonds_an_atom": {"before": 9.0, "kept": 6.7, "broken": 2.3, "new": {"Rh": 0.3}}, "kept_back_bonds": {"to": "Rh", "length_Å": [2.666, 2.864], "ICOHP_eV": [-1.27, -0.81], "ICOBI": [0.253, 0.178]}}, {"atoms": "4 lifted Rh, bonded to 3 S of the added atoms", "rise_Å": 2.37, "Bader_charge_e": [-0.05, 0.3], "change_of_Löwdin_charge_e": 0.24, "size_of_the_Hirshfeld_moment_μB": [0.26, 0], "back_bonds_an_atom": {"before": 9.0, "kept": 3.2, "broken": 5.8, "new": {"Rh": 1.5}}, "kept_back_bonds": {"to": "Rh", "length_Å": [2.678, 2.879], "ICOHP_eV": [-1.31, -0.77], "ICOBI": [0.262, 0.201]}}, {"atoms": "2 lifted Rh, bonded to 4 S of the added atoms", "rise_Å": 1.91, "Bader_charge_e": [-0.05, 0.36], "change_of_Löwdin_charge_e": 0.28, "size_of_the_Hirshfeld_moment_μB": [0.26, 0], "back_bonds_an_atom": {"before": 9.0, "kept": 3.0, "broken": 6.0, "new": {"Rh": 0.5}}, "kept_back_bonds": {"to": "Rh", "length_Å": [2.679, 2.882], "ICOHP_eV": [-1.31, -0.68], "ICOBI": [0.262, 0.193]}}, {"atoms": "1 Rh, bonded to 6 S of the added atoms", "rise_Å": 0.91, "Bader_charge_e": [-0.05, 0.53], "change_of_Löwdin_charge_e": 0.34, "size_of_the_Hirshfeld_moment_μB": [0.26, 0], "back_bonds_an_atom": {"before": 9.0, "kept": 1.0, "broken": 8.0}, "kept_back_bonds": {"to": "Rh", "length_Å": [2.647, 3.045], "ICOHP_eV": [-1.2, -0.25], "ICOBI": [0.241, 0.066]}}], "broken_back_bonds_in_the_cell": 38, "the_cell's_net_and_summed_absolute_moments_μB": {"before": [8.81, 10.3], "after": [3.39, 5.5], "note": "4.5 of that last sum lies on the held atoms at the slab's back, and not in the modified layer."}}, "levels_eV": {"work_function_before_and_after": {"r²SCAN+rVV10": [5.24, 5.2], "RPBE": [4.99, 4.95], "rev-vdW-DF2": [5.44, 5.23]}, "its_change": {"r²SCAN+rVV10": -0.04, "RPBE": -0.04, "rev-vdW-DF2": -0.21}}, "other_structures": {"others_that_r²SCAN+rVV10_relaxed_to_within_0.01_to_0.2_eV_a_cell": 4, "some_with_other_sites_or_bonds (which needn't be the next lowest)": [{"r²SCAN+rVV10_energy_above_this_one_eV_a_cell": 0.1, "added_atoms": "5 S bonded to 3 Rh; 4 S bonded to 5 Rh, with at least one of those over 0.6 Å above it; 2 S bonded to 5 Rh; 1 S bonded to 6 Rh, with at least one of those over 0.6 Å above it. Broken bonds of the surface's own: 35. New ones: 6."}]}, "structure": {"about": "Relaxed in r²SCAN+rVV10, in Cartesian Å, and without its 36 deepest atoms.", "cell": [[9.279, 0.0, 0.0], [-4.639, 8.036, 0.0], [0.0, 0.0, 28.0]], "added": ["S -0.07 6.55 14.59", "S -3.53 7.60 14.38", "S 3.05 5.39 13.94", "S 3.76 2.00 13.21", "S 6.52 4.41 12.80", "S 7.10 0.66 12.73", "S 0.68 3.01 12.61", "S 3.60 5.63 10.75", "S -2.50 7.95 10.63", "S -0.41 4.49 10.36", "S 5.71 2.67 10.36", "S -0.62 1.13 10.20"], "others": ["Rh -1.88 6.44 13.31", "Rh 4.92 0.10 13.04", "Rh 1.01 5.43 13.00", "Rh 4.13 7.13 12.92", "Rh 1.82 0.94 12.74", "Rh 4.19 4.10 12.46", "Rh -1.52 2.74 11.61", "Rh 2.01 7.13 11.12", "Rh 5.86 5.87 11.05", "Rh 3.76 1.63 10.93", "Rh -0.63 6.67 10.88", "Rh 1.96 3.96 10.87", "Rh 3.08 5.33 8.62", "Rh 5.42 4.04 8.61", "Rh 3.04 7.99 8.60", "Rh -1.55 5.38 8.59", "Rh 5.40 1.33 8.57", "Rh 3.09 0.02 8.57", "Rh 7.74 2.65 8.56", "Rh 0.78 6.72 8.55", "Rh 3.05 2.69 8.53", "Rh 0.80 1.35 8.52", "Rh 5.42 6.67 8.50", "Rh 0.77 4.01 8.48"]}, "notes_on_the_results": {"doubts": ["It's magnetic in r²SCAN+rVV10 (5.5 μB over all atoms) but hardly or not at all in RPBE, so that may be r²SCAN's known excess of magnetism.", "Of the starting surface: It's magnetic in r²SCAN+rVV10 (10.3 μB over all atoms) but hardly or not at all in RPBE, so that may be r²SCAN's known excess of magnetism."]}, "run_times": ["r²SCAN+rVV10 relaxation of the starting surface in our DFT code, with other functionals' single points (60 atoms): 2,460 s on 16 vCPUs (AMD EPYC).", "r²SCAN+rVV10 relaxations of a gas in our DFT code, with other functionals' single points, 5 runs (1 to 3 atoms): 29 to 671 s each on 8 vCPUs (AMD EPYC).", "relaxations with the treatment undone, on the learned potential PET-MAD-S (1.6): 22 s on 32 vCPUs (Intel Xeon).", "r²SCAN+rVV10 relaxations of the surfaces that products leave behind, in our DFT code, with other functionals' single points, 2 runs (59 to 71 atoms): 1,596 to 5,069 s each on 32 vCPUs (AMD EPYC, Intel Xeon).", "basin hopping on the learned potentials PET-MAD-XS and PET-MAD-S (1.6), 2 runs (72 atoms): 1,510 to 1,735 s each on 16 vCPUs (AMD EPYC, Intel Xeon).", "random changes to structures, with no calculation, 2 runs: 7 to 11 s each on 4 vCPUs (AMD EPYC).", "relaxations with a learned potential, and not DFT, 5 runs (72 atoms): 1 to 35 s each on one shared H100.", "r²SCAN+rVV10 relaxations of a coverage's candidates in our DFT code, with other functionals' single points (72 atoms): 18,258 s on 32 vCPUs (Intel Xeon)."]}